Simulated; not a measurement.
{"formula": "La2GaAl", "space_group": "Amm2", "property": "plasma frequency and Fermi velocity", "method": {"name": "r²SCAN", "program": "The DFT code and BoltzTraP2 26.3.1", "known_error": "In our tests on 28 metals, its plasma frequencies missed the measured ones by 13% in the median and were mostly too high, most of all in the magnets Fe and FeSn, at 1.7 and 2.6 times the measured."}, "notes": ["BoltzTraP2 interpolated the bands from 760 irreducible k-points. The sums over the Fermi surface are at 300 K, without spin–orbit coupling. The plasma frequency is Drude's, unscreened. All electrons are taken to have one mean free path λ, which isn't calculated. Correlations that make electrons heavier are left out.", "These are the figures of the magnetic order that is given, and can change much with that order."], "caution": "The crystal's structure or ground state is in some doubt; see the notes after the results.", "values": {"plasma_frequency_eV": 2.46, "rms_fermi_velocity_1e5_m_per_s": 3.07, "resistivity_times_mean_free_path_1e-16_ohm_m2": 28.7, "lowest_plasma_frequency_eV": 2.07, "highest_plasma_frequency_eV": 2.86, "resistivity_times_mean_free_path_along_best_axis_1e-16_ohm_m2": 20.4, "resistivity_times_mean_free_path_along_worst_axis_1e-16_ohm_m2": 40.5, "spin_polarisation_of_current_percent": 15}, "structure": {"cell": {"a": 4.286, "b": 4.64, "c": 11.602}, "sites": [["La", "2a", 0, 0, 0], ["La", "2b", 0.5, 0, 0.2822], ["Ga", "2a", 0, 0, 0.7098], ["Al", "2b", 0.5, 0, 0.5796]], "relaxed_in": "r²SCAN", "starting_structure": "a calculated one from the Alexandria database"}, "ground_state": {"method": "r²SCAN", "program": "dft", "energy_above_hull_meV_per_atom": 21, "magnetic_order": "ferromagnetic", "kind_of_order_is_decided_in_this_method": false}, "notes_on_the_results": {"notes": ["The plasma frequency is 2.86 eV along a, 2.38 along c and 2.07 along b, with a root mean square of 2.46.", "The resistivity times λ is 20.4 × 10⁻¹⁶ Ω m² along a, 32.5 along c and 40.5 along b, with a harmonic mean of 28.7.", "The mean plasma frequency is 1.86 eV for the majority spin and 1.60 eV for the minority spin, which add in squares. In these sums the two spins have 0.52 and 0.19 states per eV and atom, with root-mean-square velocities of 2.72 and 3.90 × 10⁵ m/s. With one relaxation time, the current's spin polarisation is 15%, in favour of the majority spin.", "The remaining notes are on the crystal's structure and ground state.", "The magnetic order is undecided, since the lowest states are too close to rank with confidence. DFT often gives a metal weak moments that the real one lacks, so this one's may not be real."]}, "run_times": {"this_property": ["r²SCAN single point with band energies, 5 runs (4 atoms, 1,760 k-points, spin-polarised): from 25 s (bands at 125 k-points) to 38 s (bands at 760 k-points) on 16 vCPUs (AMD EPYC), summing to 2.7 min.", "BoltzTraP2, band interpolation and Boltzmann transport, 3 runs (4 atoms, 9 bands): from 4 s (125 irreducible k-points) to 6 s (760 irreducible k-points) on 4 vCPUs (Intel Xeon), summing to 15 s.", "Together these used 44 vCPU-minutes."]}}